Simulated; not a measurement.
{"material": "amorphous SiO₂/largely crystalline HfO₂ with an oxide layer of 75% Ca and 25% Nb", "family": "dipole layers between amorphous silica and largely crystalline hafnia", "design": {"dopant": "Nb", "codopant": "Ca", "share": 75}, "added_cations_1e14_per_cm2": {"Ca": 5.44, "Nb": 1.81}, "method": "Learned potentials made this structure. NEP89 quenched the two films, and PET-MAD relaxed them, and then, with every mass set to 25 u, melted the middle of the stack at 5000 K, held it at 3200 K for 4.5 ps, cooled it to 1400 K in 9 ps and then to 100 K, and relaxed it. r²SCAN at 500 eV (PAW, Γ point, dipole correction) then relaxed it for up to 12 steps, towards 0.12 eV/Å. Atoms tagged 0 stayed where the potentials put them, and those tagged 2 moved as one body. The undoped stacks' and crystalline oxides' values were calculated beforehand in the DFT code, with the same PAW files. A threshold shift is the vacuum step of a blank, which is the same stack with a layer of HfO₂, less this stack's.", "check_against_measurements": "This method missed its check: for six elements, differences between mean shifts were 0.32 V off, where 0.25 was allowed and predicting no change gives 0.44. That supports a large change's direction, and not its size. The other quantities are unchecked. No measured shift was compared for Ca. No measured shift was compared for Nb.", "limits": "There is no silicon channel, gate metal or fixed charge, and the layer was put at the interface by hand. The potentials have no explicit long-range electrostatics. PET-MAD's energies favour large dipoles more than r²SCAN's do, so it probably exaggerates differences between layers. The slab's free faces can set its gap. The melt's height is fixed by an assumed volume for each oxide, which the added thickness mostly repeats.", "note": "This is one small glass. Its step scatters from glass to glass by 0.6 to 1.2 V, depending on the layer, so only the mean of many is a prediction. A state's shares are as the DFT code divides it among the atoms, and another division would give other shares.", "zero_of_the_shifts": "The blank only adds HfO₂ to HfO₂, which should shift nothing, yet its vacuum step lies 0.26 ± 0.05 V from that of the stack with no layer, for an unknown cause. So the zero of these shifts is unsure by about that much, and those from the blank were mostly more negative than the measured ones.", "threshold_shift_of_all_cells_V": {"mean": -0.777, "standard_error": 0.077, "cells": 128, "mean_from_the_stack_with_no_layer": -0.513}, "r2SCAN": {"vacuum_step_hafnia_less_silica_eV": -1.102, "slab_gap_eV": 3.293, "highest_filled_state_shares": {"O": 0.93, "Si": 0.06, "Hf": 0.0, "Nb": 0.0, "Ca": 0.01}, "lowest_empty_state_shares": {"O": 0.31, "Si": 0.01, "Hf": 0.04, "Nb": 0.63, "Ca": 0.0}, "threshold_shift_V": -0.842, "largest_force_left_eV_per_angstrom": 0.084, "dopants": {"Ca": {"effective_coordination_number": 4.57, "oxygen_bond_angstrom": 2.313, "share_of_its_oxygens_on_Si": 0.65, "share_of_its_oxygens_on_Hf": 0.3}, "Nb": {"effective_coordination_number": 4.03, "oxygen_bond_angstrom": 1.885, "share_of_its_oxygens_on_Si": 0.12, "share_of_its_oxygens_on_Hf": 0.5}}, "Si_O_Si_bridges": 41, "oxygens_on_one_Si": 13, "O_O_bonds": 0}, "structure_from_the_learned_potentials": {"cell_angstrom": [10.5, 10.5, 29.0], "elements": "O O O O O Si Si O Si Si Si Si O O O O O O Si O O O Si O Si Si O Si Si O O O O O O Si O O O O Si O O O O Si Si Si O O O Si Si Si O O O O O O O Si O O O Si O O Si Si O O Hf Hf O Hf Hf O Hf O O O O O Hf O O O O Hf O O Hf Hf Hf Hf Hf O Hf O O Hf Hf O O O O O O O O Hf O O Hf O Hf O O O O O Hf O O Hf O O O O O Hf O O O O Hf O Hf O O O Hf O O Nb Nb Ca Ca O Ca O Ca Ca O O O O O Ca O O O", "tags": "1110001010101101001111000100110001011100111010110101001111011100011100002121211222111211111221211111222121112222222222212111111221222111211212221111111111111111111", "positions_angstrom": [[6.267, 7.338, 9.991], [10.225, 8.087, 9.144], [5.631, 4.708, 16.351], [3.056, 2.138, 5.321], [9.836, 2.84, 7.614], [6.588, 8.017, 8.571], [7.986, 5.549, 11.553], [6.633, 6.939, 7.367], [2.927, 8.264, 9.353], [5.746, 5.693, 6.879], [5.235, 3.879, 11.238], [9.728, 3.36, 6.06], [9.171, 10.03, 10.578], [2.744, 2.581, 14.13], [7.892, 8.933, 8.416], [2.456, 2.178, 11.463], [4.562, 0.267, 6.489], [6.863, 2.815, 7.554], [4.745, 5.789, 15.533], [10.433, 2.996, 11.843], [4.9, 2.763, 12.392], [4.123, 5.05, 11.399], [1.737, 2.535, 6.155], [1.404, 1.349, 7.231], [3.181, 6.99, 6.734], [10.338, 6.535, 9.707], [0.522, 5.616, 8.563], [4.098, 9.515, 7.355], [7.397, 7.04, 16.226], [0.684, 0.537, 12.443], [2.936, 9.624, 8.507], [5.341, 8.984, 8.244], [10.031, 4.957, 6.185], [7.52, 9.606, 18.302], [1.696, 6.51, 6.333], [0.863, 1.738, 11.352], [4.958, 7.434, 12.284], [2.599, 6.71, 12.934], [3.284, 7.019, 8.369], [5.412, 4.876, 8.24], [3.388, 2.004, 12.79], [0.591, 1.597, 9.742], [8.915, 5.876, 10.253], [1.871, 3.975, 6.923], [7.7, 10.389, 14.057], [6.883, 3.196, 5.959], [1.024, 6.494, 12.504], [10.073, 3.918, 13.122], [3.531, 8.483, 6.232], [0.638, 5.123, 13.274], [0.426, 2.668, 5.199], [4.068, 6.133, 12.626], [5.512, 3.273, 8.354], [0.095, 1.511, 8.187], [8.657, 4.719, 12.778], [6.684, 4.609, 11.287], [0.902, 6.281, 10.895], [0.262, 7.834, 12.853], [6.562, 4.777, 5.83], [2.738, 8.384, 10.85], [6.646, 9.401, 11.668], [9.234, 9.528, 9.105], [9.449, 0.382, 8.089], [4.343, 6.039, 6.154], [8.344, 2.953, 5.352], [6.317, 7.883, 11.54], [5.326, 2.937, 9.912], [4.709, 5.415, 13.932], [0.892, 5.282, 7.025], [4.426, 1.811, 6.112], [4.299, 2.592, 7.535], [5.72, 2.302, 5.264], [7.46, 1.872, 23.371], [0.518, 3.084, 19.643], [2.207, 0.729, 23.79], [0.454, 8.231, 19.657], [3.959, 1.879, 23.37], [9.28, 9.562, 20.137], [9.21, 0.487, 18.566], [2.204, 5.982, 23.798], [0.457, 3.132, 21.792], [9.207, 8.422, 23.74], [7.205, 6.974, 17.87], [9.158, 1.844, 20.019], [3.953, 2.862, 19.714], [5.712, 0.729, 23.794], [8.298, 8.318, 15.749], [0.72, 9.204, 15.056], [0.536, 4.582, 18.035], [7.474, 2.926, 19.671], [5.698, 9.476, 20.136], [0.454, 5.658, 21.984], [3.955, 7.132, 23.368], [2.264, 0.443, 18.248], [9.208, 9.79, 22.261], [5.705, 5.448, 18.485], [7.43, 8.157, 19.686], [5.712, 4.251, 20.132], [9.244, 5.563, 18.194], [9.211, 7.016, 19.633], [9.205, 5.98, 23.801], [0.456, 1.875, 23.371], [5.708, 9.794, 22.265], [7.495, 1.581, 17.949], [5.707, 5.985, 23.797], [2.24, 1.786, 19.832], [7.533, 4.385, 18.253], [2.209, 4.306, 20.101], [7.46, 0.407, 21.973], [5.706, 3.171, 23.745], [9.208, 3.167, 23.753], [2.206, 9.796, 22.262], [2.204, 8.424, 23.734], [0.456, 8.384, 21.781], [7.458, 7.13, 23.37], [0.456, 0.411, 21.975], [9.207, 4.54, 22.278], [7.466, 3.13, 21.792], [5.703, 8.425, 23.74], [3.93, 9.574, 18.29], [3.958, 8.384, 21.782], [5.801, 6.957, 19.958], [2.468, 5.552, 17.978], [2.12, 9.469, 20.116], [5.782, 1.74, 19.923], [5.699, 0.252, 18.497], [3.939, 4.228, 18.229], [7.462, 8.379, 21.784], [3.956, 5.657, 21.985], [4.104, 1.577, 18.081], [3.96, 0.41, 21.978], [5.707, 4.545, 22.276], [2.209, 3.17, 23.745], [5.9, 7.051, 15.553], [9.305, 4.351, 20.043], [2.284, 0.774, 16.352], [0.455, 7.132, 23.367], [9.271, 0.226, 16.392], [3.937, 8.131, 19.648], [9.206, 0.724, 23.791], [0.381, 1.66, 18.184], [7.459, 5.656, 21.984], [2.204, 4.543, 22.274], [3.959, 3.132, 21.788], [6.621, 2.1, 15.026], [7.382, 0.563, 15.714], [10.104, 8.812, 16.359], [4.166, 1.876, 15.805], [0.772, 1.432, 14.903], [7.559, 6.992, 12.188], [7.624, 4.063, 15.01], [4.158, 6.763, 18.169], [6.094, 0.699, 12.672], [2.167, 9.3, 12.864], [9.74, 3.109, 14.462], [3.891, 0.479, 13.058], [3.201, 5.843, 16.058], [5.757, 10.487, 16.381], [10.473, 7.202, 17.343], [9.065, 9.259, 12.553], [0.409, 9.592, 18.065], [8.425, 5.774, 16.116], [2.023, 7.004, 19.369]]}, "structure_after_r2SCAN": {"cell_angstrom": [10.5, 10.5, 29.0], "elements": "O O O O O Si Si O Si Si Si Si O O O O O O Si O O O Si O Si Si O Si Si O O O O O O Si O O O O Si O O O O Si Si Si O O O Si Si Si O O O O O O O Si O O O Si O O Si Si O O Hf Hf O Hf Hf O Hf O O O O O Hf O O O O Hf O O Hf Hf Hf Hf Hf O Hf O O Hf Hf O O O O O O O O Hf O O Hf O Hf O O O O O Hf O O Hf O O O O O Hf O O O O Hf O Hf O O O Hf O O Nb Nb Ca Ca O Ca O Ca Ca O O O O O Ca O O O", "tags": "1110001010101101001111000100110001011100111010110101001111011100011100002121211222111211111221211111222121112222222222212111111221222111211212221111111111111111111", "positions_angstrom": [[6.351, 7.424, 10.039], [10.266, 8.11, 9.09], [6.131, 5.322, 16.326], [3.056, 2.138, 5.321], [9.836, 2.84, 7.614], [6.588, 8.017, 8.571], [8.091, 5.504, 11.521], [6.633, 6.939, 7.367], [2.944, 8.266, 9.354], [5.746, 5.693, 6.879], [5.399, 3.91, 11.204], [9.728, 3.36, 6.06], [9.24, 10.033, 10.556], [2.974, 2.737, 14.001], [7.892, 8.933, 8.416], [2.653, 2.214, 11.361], [4.562, 0.267, 6.489], [6.863, 2.815, 7.554], [5.211, 6.308, 15.438], [10.669, 3.038, 11.871], [5.096, 2.825, 12.379], [4.369, 5.143, 11.418], [1.737, 2.535, 6.155], [1.404, 1.349, 7.231], [3.181, 6.99, 6.734], [10.396, 6.582, 9.699], [0.522, 5.616, 8.563], [4.098, 9.515, 7.355], [7.853, 7.572, 16.074], [0.892, 0.555, 12.333], [2.936, 9.624, 8.507], [5.341, 8.984, 8.244], [10.031, 4.957, 6.185], [8.049, 10.184, 18.201], [1.696, 6.51, 6.333], [1.054, 1.785, 11.294], [5.015, 7.629, 12.257], [2.758, 6.696, 12.918], [3.284, 7.019, 8.369], [5.412, 4.876, 8.24], [3.586, 2.07, 12.695], [0.642, 1.653, 9.717], [8.984, 5.937, 10.24], [1.871, 3.975, 6.923], [8.111, 10.993, 13.922], [6.883, 3.196, 5.959], [1.168, 6.59, 12.508], [10.251, 3.974, 13.112], [3.531, 8.483, 6.232], [0.747, 5.229, 13.274], [0.426, 2.668, 5.199], [4.263, 6.244, 12.622], [5.512, 3.273, 8.354], [0.095, 1.511, 8.187], [8.81, 4.69, 12.722], [6.895, 4.496, 11.119], [0.955, 6.381, 10.899], [0.485, 7.952, 12.929], [6.562, 4.777, 5.83], [2.806, 8.395, 10.853], [6.958, 9.369, 11.878], [9.249, 9.521, 9.088], [9.449, 0.382, 8.089], [4.343, 6.039, 6.154], [8.344, 2.953, 5.352], [6.475, 7.909, 11.611], [5.332, 2.93, 9.903], [5.056, 5.67, 13.925], [0.892, 5.282, 7.025], [4.426, 1.811, 6.112], [4.299, 2.592, 7.535], [5.72, 2.302, 5.264], [7.994, 2.474, 23.262], [1.042, 3.65, 19.534], [2.742, 1.33, 23.682], [0.96, 8.817, 19.59], [4.494, 2.481, 23.262], [9.807, 10.16, 20.04], [9.734, 1.048, 18.436], [2.738, 6.584, 23.69], [0.991, 3.734, 21.683], [9.742, 9.024, 23.631], [7.631, 7.583, 17.712], [9.684, 2.432, 19.879], [4.481, 3.443, 19.603], [6.246, 1.33, 23.685], [8.768, 8.839, 15.578], [1.16, 9.678, 14.918], [1.048, 5.119, 17.935], [8.0, 3.51, 19.559], [6.233, 10.069, 20.027], [0.989, 6.259, 21.875], [4.489, 7.734, 23.26], [2.79, 0.976, 18.21], [9.742, 10.392, 22.153], [6.208, 6.034, 18.39], [7.943, 8.739, 19.576], [6.241, 4.831, 20.03], [9.772, 6.117, 18.063], [9.723, 7.616, 19.453], [9.739, 6.582, 23.693], [0.991, 2.477, 23.263], [6.243, 10.395, 22.157], [8.023, 2.161, 17.796], [6.241, 6.586, 23.689], [2.764, 2.382, 19.757], [8.052, 4.964, 18.142], [2.726, 4.909, 19.988], [7.994, 1.009, 21.865], [6.241, 3.772, 23.637], [9.742, 3.769, 23.645], [2.741, 10.398, 22.153], [2.738, 9.025, 23.626], [0.99, 8.985, 21.673], [7.992, 7.731, 23.262], [0.99, 1.012, 21.867], [9.741, 5.141, 22.17], [8.001, 3.732, 21.684], [6.238, 9.026, 23.632], [4.479, 10.131, 18.2], [4.492, 8.986, 21.674], [6.329, 7.543, 19.875], [2.963, 6.13, 17.913], [2.637, 10.073, 19.995], [6.314, 2.321, 19.791], [6.22, 0.825, 18.38], [4.444, 4.81, 18.134], [7.996, 8.981, 21.675], [4.49, 6.258, 21.877], [4.597, 2.137, 17.961], [4.495, 1.012, 21.869], [6.241, 5.146, 22.167], [2.743, 3.772, 23.637], [6.379, 7.553, 15.32], [9.831, 4.949, 19.935], [2.776, 1.121, 16.301], [0.99, 7.733, 23.259], [9.768, 0.72, 16.276], [4.469, 8.705, 19.557], [9.74, 1.325, 23.683], [0.928, 2.196, 18.077], [7.993, 6.258, 21.876], [2.738, 5.145, 22.166], [4.493, 3.734, 21.68], [6.936, 2.649, 15.029], [7.856, 1.162, 15.595], [10.566, 9.286, 16.244], [4.573, 2.227, 15.644], [1.142, 1.702, 14.953], [7.54, 6.837, 12.251], [8.001, 4.549, 15.061], [4.657, 7.332, 18.103], [6.33, 0.772, 12.552], [2.441, 9.374, 12.881], [9.951, 3.244, 14.505], [4.104, 0.559, 12.976], [3.688, 6.453, 15.99], [6.282, 10.97, 16.274], [10.994, 7.678, 17.145], [9.442, 9.574, 12.614], [0.87, 10.09, 17.953], [8.893, 6.314, 16.005], [2.522, 7.603, 19.277]]}, "run_times": ["melt and quench of 2 cells with the learned potential PET-MAD, 64 runs (163 atoms): 3,437 to 7,328 s each on 4 vCPUs (AMD EPYC).", "r²SCAN relaxation, 128 runs (163 atoms): 124 to 927 s each on 16 vCPUs (AMD EPYC, Intel Xeon).", "HSE06 single point, 4 runs (163 atoms): 582 to 1,084 s each on 16 vCPUs (AMD EPYC, Intel Xeon)."]}